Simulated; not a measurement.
{"material": "amorphous SiO₂/largely crystalline HfO₂ with an oxide layer of 75% Be and 25% Sr", "family": "dipole layers between amorphous silica and largely crystalline hafnia", "design": {"dopant": "Be", "codopant": "Sr", "share": 25}, "added_cations_1e14_per_cm2": {"Be": 5.44, "Sr": 1.81}, "method": "Learned potentials made this structure. NEP89 quenched the two films, and PET-MAD relaxed them, and then, with every mass set to 25 u, melted the middle of the stack at 5000 K, held it at 3200 K for 4.5 ps, cooled it to 1400 K in 9 ps and then to 100 K, and relaxed it. r²SCAN at 500 eV (PAW, Γ point, dipole correction) then relaxed it for up to 12 steps, towards 0.12 eV/Å. Atoms tagged 0 stayed where the potentials put them, and those tagged 2 moved as one body. The undoped stacks' and crystalline oxides' values were calculated beforehand in the DFT code, with the same PAW files. A threshold shift is the vacuum step of a blank, which is the same stack with a layer of HfO₂, less this stack's.", "check_against_measurements": "This method missed its check: for six elements, differences between mean shifts were 0.32 V off, where 0.25 was allowed and predicting no change gives 0.44. That supports a large change's direction, and not its size. The other quantities are unchecked. No measured shift was compared for Be. Measured with Sr alone, in other stacks: the most negative of five caps of unknown dose (Kirsch et al., Applied Physics Letters, 2008), whose shifts were 0.25 to 0.6 V in size (Sivasubramani et al., VLSI Symposium 2007).", "limits": "There is no silicon channel, gate metal or fixed charge, and the layer was put at the interface by hand. The potentials have no explicit long-range electrostatics. PET-MAD's energies favour large dipoles more than r²SCAN's do, so it probably exaggerates differences between layers. The slab's free faces can set its gap. The melt's height is fixed by an assumed volume for each oxide, which the added thickness mostly repeats.", "note": "This is one small glass. Its step scatters from glass to glass by 0.6 to 1.2 V, depending on the layer, so only the mean of many is a prediction. A state's shares are as the DFT code divides it among the atoms, and another division would give other shares.", "zero_of_the_shifts": "The blank only adds HfO₂ to HfO₂, which should shift nothing, yet its vacuum step lies 0.26 ± 0.05 V from that of the stack with no layer, for an unknown cause. So the zero of these shifts is unsure by about that much, and those from the blank were mostly more negative than the measured ones.", "threshold_shift_of_all_cells_V": {"mean": -0.321, "standard_error": 0.072, "cells": 128, "mean_from_the_stack_with_no_layer": -0.056}, "r2SCAN": {"vacuum_step_hafnia_less_silica_eV": -1.377, "slab_gap_eV": 3.608, "highest_filled_state_shares": {"O": 0.95, "Si": 0.04, "Hf": 0.0, "Be": 0.01, "Sr": 0.0}, "lowest_empty_state_shares": {"O": 0.44, "Si": 0.0, "Hf": 0.55, "Be": 0.01, "Sr": 0.0}, "threshold_shift_V": 0.923, "largest_force_left_eV_per_angstrom": 0.06, "dopants": {"Be": {"effective_coordination_number": 3.15, "oxygen_bond_angstrom": 1.569, "share_of_its_oxygens_on_Si": 0.61, "share_of_its_oxygens_on_Hf": 0.61}, "Sr": {"effective_coordination_number": 4.91, "oxygen_bond_angstrom": 2.584, "share_of_its_oxygens_on_Si": 0.91, "share_of_its_oxygens_on_Hf": 0.27}}, "Si_O_Si_bridges": 38, "oxygens_on_one_Si": 20, "O_O_bonds": 0}, "structure_from_the_learned_potentials": {"cell_angstrom": [10.5, 10.5, 29.0], "elements": "O O Si Si Si O O O Si O O Si O O Si O Si O Si Si O O O O O Si O Si O O O O Si O Si Si O O Si O O O O Si O O O O O O Si O O Si O O O O O O Si O Si O Si Si O O O Si Si O O O O O O O Hf O O Hf O Hf O Hf Hf O Hf O Hf Hf O O Hf O O O Hf O O O O O O Hf O O Hf O O Hf O O Hf O Hf O Hf O Hf Hf Hf O Hf O Hf O O O Hf O O O O O O O O O Hf O O Hf Be Be Sr O O Sr O Be O O O O O Be Be Be", "tags": "1110001110011001101110100001111000000010001001111010111100111110101110002211112111212211122112112221222112211121111121111221221112121211221111121111111111111111", "positions_angstrom": [[5.291, 9.716, 11.411], [9.381, 0.45, 11.164], [1.753, 6.071, 12.871], [5.177, 0.056, 7.222], [10.236, 8.836, 7.608], [8.065, 0.122, 8.922], [3.773, 7.674, 10.791], [3.661, 0.846, 15.866], [6.354, 2.891, 11.508], [1.141, 4.42, 8.002], [4.697, 5.555, 6.042], [3.944, 4.677, 11.108], [1.214, 1.534, 10.861], [2.021, 5.082, 5.637], [1.091, 3.98, 6.436], [1.623, 7.588, 12.24], [4.881, 8.183, 11.801], [6.965, 6.523, 7.185], [8.987, 9.897, 10.016], [6.387, 5.183, 9.751], [1.096, 6.284, 9.777], [5.476, 10.496, 8.785], [7.619, 6.299, 9.532], [4.266, 1.364, 6.823], [8.49, 2.088, 7.193], [3.159, 6.142, 6.168], [2.283, 10.496, 5.852], [5.186, 0.398, 10.331], [1.74, 6.05, 14.511], [3.029, 5.239, 12.321], [6.309, 7.406, 11.836], [9.384, 10.019, 6.812], [2.674, 8.983, 6.366], [4.204, 9.258, 6.943], [2.622, 1.268, 6.836], [8.585, 3.684, 6.849], [8.774, 4.814, 8.029], [2.877, 6.382, 7.755], [2.276, 0.594, 9.987], [6.706, 0.15, 6.616], [2.934, 7.616, 5.484], [1.292, 8.655, 7.197], [10.121, 2.025, 13.051], [8.154, 0.487, 7.343], [1.854, 2.555, 6.257], [8.169, 8.697, 10.654], [3.023, 4.49, 9.779], [6.405, 1.128, 14.814], [5.19, 5.62, 10.689], [9.471, 7.399, 7.416], [9.101, 8.82, 14.525], [7.084, 4.106, 6.258], [7.735, 5.315, 16.621], [0.215, 0.912, 12.01], [6.315, 1.469, 10.763], [4.385, 8.042, 13.352], [10.009, 3.853, 6.003], [5.543, 4.683, 8.405], [2.064, 9.558, 10.277], [8.808, 6.453, 11.932], [7.85, 7.749, 11.907], [6.518, 6.669, 14.715], [5.329, 0.64, 15.867], [2.164, 1.002, 8.395], [7.909, 6.279, 15.367], [2.068, 5.464, 8.818], [7.284, 2.796, 12.803], [3.748, 1.115, 10.421], [8.982, 10.352, 14.897], [8.352, 6.4, 8.048], [6.032, 5.204, 6.932], [10.206, 9.215, 9.189], [9.45, 3.419, 21.872], [1.944, 10.279, 21.253], [2.908, 8.488, 15.591], [10.337, 3.739, 17.682], [9.103, 5.617, 14.492], [0.183, 8.639, 19.318], [3.386, 8.68, 21.701], [9.091, 2.442, 15.586], [6.602, 9.516, 19.186], [1.287, 7.434, 15.98], [10.028, 8.763, 23.516], [5.972, 3.912, 20.551], [1.975, 1.684, 23.178], [3.156, 1.643, 21.515], [9.316, 8.526, 17.738], [5.098, 5.804, 20.614], [8.248, 1.559, 14.074], [4.204, 3.461, 21.668], [8.761, 1.5, 21.667], [0.57, 0.191, 19.491], [0.314, 9.011, 16.585], [6.885, 4.835, 22.412], [5.942, 0.176, 20.644], [2.767, 3.436, 17.753], [9.841, 7.113, 21.631], [7.287, 7.826, 23.443], [6.012, 6.699, 22.491], [3.238, 9.843, 17.875], [9.955, 10.254, 21.376], [1.579, 3.635, 21.378], [2.056, 8.731, 23.332], [6.913, 2.076, 20.899], [8.497, 7.862, 15.786], [0.701, 7.006, 23.092], [1.798, 6.895, 21.393], [9.963, 1.885, 19.884], [6.254, 7.597, 19.432], [2.536, 5.162, 19.579], [1.967, 5.11, 23.401], [3.399, 1.42, 17.982], [5.421, 3.983, 18.529], [0.044, 8.123, 14.191], [9.41, 1.86, 17.477], [4.569, 1.391, 19.71], [8.794, 5.323, 21.633], [7.983, 7.128, 18.515], [1.19, 3.504, 19.223], [4.798, 3.395, 11.679], [1.157, 6.861, 19.386], [3.098, 5.256, 21.692], [0.586, 3.468, 23.072], [2.363, 6.982, 17.728], [8.457, 8.622, 22.038], [9.97, 1.502, 23.36], [4.8, 7.568, 15.174], [10.361, 5.21, 19.846], [3.0, 8.188, 19.834], [7.454, 10.416, 22.036], [3.925, 5.314, 17.834], [9.991, 5.293, 23.413], [5.498, 1.588, 17.247], [5.471, 8.471, 21.254], [7.507, 7.057, 21.053], [4.804, 7.276, 18.101], [4.016, 6.846, 22.753], [4.382, 0.103, 21.939], [7.813, 2.929, 17.999], [9.176, 10.486, 18.273], [8.814, 5.066, 18.247], [7.757, 4.698, 19.941], [4.151, 5.778, 15.991], [0.762, 10.352, 22.966], [2.336, 8.151, 10.805], [3.439, 9.774, 16.284], [0.464, 3.763, 14.774], [5.261, 9.488, 15.982], [0.842, 10.176, 12.779], [9.892, 4.676, 10.441], [2.137, 1.714, 19.754], [6.301, 2.832, 17.811], [8.144, 8.617, 13.249], [10.351, 6.572, 17.569], [7.158, 3.93, 10.464], [0.958, 1.299, 17.747], [0.397, 5.164, 12.617], [0.917, 8.726, 13.029], [3.44, 8.276, 18.35], [9.582, 5.901, 13.088]]}, "structure_after_r2SCAN": {"cell_angstrom": [10.5, 10.5, 29.0], "elements": "O O Si Si Si O O O Si O O Si O O Si O Si O Si Si O O O O O Si O Si O O O O Si O Si Si O O Si O O O O Si O O O O O O Si O O Si O O O O O O Si O Si O Si Si O O O Si Si O O O O O O O Hf O O Hf O Hf O Hf Hf O Hf O Hf Hf O O Hf O O O Hf O O O O O O Hf O O Hf O O Hf O O Hf O Hf O Hf O Hf Hf Hf O Hf O Hf O O O Hf O O O O O O O O O Hf O O Hf Be Be Sr O O Sr O Be O O O O O Be Be Be", "tags": "1110001110011001101110100001111000000010001001111010111100111110101110002211112111212211122112112221222112211121111121111221221112121211221111121111111111111111", "positions_angstrom": [[5.491, 9.928, 11.461], [9.47, 0.529, 11.12], [1.836, 6.343, 12.967], [5.177, 0.056, 7.222], [10.236, 8.836, 7.608], [8.065, 0.122, 8.922], [3.867, 7.952, 10.976], [3.788, 1.33, 16.039], [6.355, 3.041, 11.504], [1.141, 4.42, 8.002], [4.697, 5.555, 6.042], [3.961, 4.861, 11.135], [1.25, 1.729, 10.833], [2.021, 5.082, 5.637], [1.091, 3.98, 6.436], [1.672, 7.842, 12.31], [5.01, 8.444, 11.948], [6.965, 6.523, 7.185], [9.023, 9.94, 10.022], [6.367, 5.294, 9.73], [1.058, 6.247, 9.765], [5.476, 10.496, 8.785], [7.621, 6.382, 9.522], [4.266, 1.364, 6.823], [8.49, 2.088, 7.193], [3.159, 6.142, 6.168], [2.283, 10.496, 5.852], [5.247, 0.524, 10.304], [1.878, 6.418, 14.611], [3.078, 5.484, 12.361], [6.353, 7.532, 11.996], [9.384, 10.019, 6.812], [2.674, 8.983, 6.366], [4.204, 9.258, 6.943], [2.622, 1.268, 6.836], [8.585, 3.684, 6.849], [8.774, 4.814, 8.029], [2.877, 6.382, 7.755], [2.294, 0.732, 10.001], [6.706, 0.15, 6.616], [2.934, 7.616, 5.484], [1.292, 8.655, 7.197], [10.116, 2.29, 12.957], [8.154, 0.487, 7.343], [1.854, 2.555, 6.257], [8.216, 8.77, 10.728], [3.036, 4.559, 9.832], [6.57, 1.616, 15.067], [5.165, 5.818, 10.624], [9.471, 7.399, 7.416], [9.23, 9.09, 14.556], [7.084, 4.106, 6.258], [7.91, 5.764, 16.816], [0.239, 1.12, 11.982], [6.312, 1.691, 10.636], [4.53, 8.452, 13.514], [10.009, 3.853, 6.003], [5.543, 4.683, 8.405], [2.018, 9.721, 10.355], [8.806, 6.485, 11.983], [7.913, 7.825, 11.979], [6.617, 7.082, 14.945], [5.457, 1.135, 16.078], [2.164, 1.002, 8.395], [8.041, 6.674, 15.517], [2.068, 5.464, 8.818], [7.285, 2.892, 12.793], [3.785, 1.193, 10.424], [9.002, 10.643, 14.775], [8.352, 6.4, 8.048], [6.032, 5.204, 6.932], [10.206, 9.215, 9.189], [9.627, 3.962, 22.056], [2.121, 10.822, 21.437], [3.042, 8.968, 15.746], [10.492, 4.248, 17.874], [9.172, 5.957, 14.606], [0.362, 9.172, 19.455], [3.563, 9.223, 21.885], [9.348, 2.761, 15.687], [6.792, 10.058, 19.379], [1.456, 7.863, 16.101], [10.205, 9.306, 23.7], [6.155, 4.45, 20.739], [2.152, 2.228, 23.362], [3.332, 2.186, 21.699], [9.509, 9.032, 17.85], [5.283, 6.345, 20.809], [8.37, 1.917, 14.18], [4.381, 4.004, 21.852], [8.938, 2.043, 21.851], [0.732, 0.719, 19.669], [0.47, 9.458, 16.655], [7.062, 5.378, 22.596], [6.114, 0.722, 20.831], [2.927, 3.956, 17.955], [10.018, 7.656, 21.814], [7.464, 8.369, 23.627], [6.189, 7.242, 22.675], [3.392, 10.33, 18.054], [10.132, 10.797, 21.56], [1.756, 4.178, 21.562], [2.232, 9.274, 23.516], [7.08, 2.616, 21.095], [8.676, 8.238, 15.904], [0.878, 7.549, 23.275], [1.975, 7.438, 21.577], [10.121, 2.412, 20.063], [6.428, 8.142, 19.613], [2.707, 5.705, 19.757], [2.144, 5.653, 23.585], [3.516, 1.916, 18.161], [5.595, 4.516, 18.716], [0.22, 8.474, 14.322], [9.568, 2.386, 17.643], [4.719, 1.92, 19.896], [8.971, 5.866, 21.816], [8.159, 7.662, 18.679], [1.355, 4.036, 19.414], [4.821, 3.594, 11.736], [1.336, 7.404, 19.573], [3.275, 5.799, 21.876], [0.763, 4.011, 23.256], [2.531, 7.525, 17.912], [8.634, 9.166, 22.222], [10.147, 2.046, 23.544], [4.928, 8.035, 15.353], [10.538, 5.756, 20.041], [3.198, 8.712, 20.022], [7.631, 10.959, 22.22], [4.075, 5.822, 18.029], [10.168, 5.836, 23.597], [5.597, 2.106, 17.442], [5.648, 9.014, 21.438], [7.686, 7.606, 21.232], [4.988, 7.775, 18.28], [4.193, 7.389, 22.937], [4.559, 0.647, 22.123], [7.944, 3.38, 18.153], [9.384, 10.991, 18.386], [8.997, 5.617, 18.434], [7.941, 5.22, 20.118], [4.219, 6.282, 16.177], [0.939, 10.896, 23.15], [2.449, 8.429, 10.976], [3.594, 10.246, 16.464], [0.706, 4.051, 14.851], [5.381, 9.978, 16.173], [0.924, 10.476, 12.842], [9.918, 4.729, 10.552], [2.293, 2.25, 19.95], [6.432, 3.339, 17.993], [8.321, 8.67, 13.309], [10.538, 7.075, 17.745], [7.156, 4.104, 10.514], [1.156, 1.812, 17.932], [0.486, 5.412, 12.766], [1.024, 9.026, 13.102], [3.598, 8.769, 18.522], [9.625, 6.081, 13.172]]}, "run_times": ["melt and quench of 2 cells with the learned potential PET-MAD, 64 runs (160 atoms): 2,404 to 5,234 s each on 4 vCPUs (AMD EPYC, Intel Xeon).", "r²SCAN relaxation, 128 runs (160 atoms): 104 to 851 s each on 16 vCPUs (AMD EPYC, Intel Xeon).", "HSE06 single point, 4 runs (160 atoms): 372 to 573 s each on 16 vCPUs (AMD EPYC, Intel Xeon)."]}